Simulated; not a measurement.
{"formula": "Cd2ZnS3", "space_group": "Imm2", "property": "point defect", "of": {"defect": "interstitial S"}, "method": {"name": "HSE06 supercell at one k-point, with the atoms held where r²SCAN left them after a search in PBEsol, and corrected for its size", "program": "VASP 6.6.1, with our DFT code for the band gap and the permittivities, and pydefect 0.10.1 for the correction"}, "notes": ["Charges from +4 to −2 were calculated, in a supercell of 48 atoms whose images lie 9.9 Å apart. There, at one mean-value k-point, away from Γ, VASP relaxed 25 defect structures with PBEsol, and then, with r²SCAN, the best at each charge that the defect held. A relaxation stops, often at its first step in the second functional, once it is predicted to gain under 4 meV more in the first or 8 meV in the second, and that gain is counted. One that runs out of steps may have up to 50 meV left. The size correction (after Kumagai and Oba) uses a static permittivity of 8.9 to 9.2 by axis.", "Each charge's spin was chosen at a k-point that splits degenerate levels, and in PBEsol unless another came close there, so a higher one may be the true one. Only its likeliest places were calculated, so a lower one may have been missed. Only the nearest neighbours are listed, so longer bonds may be left out.", "The remaining notes are on the crystal's structure and ground state.", "The gap in r²SCAN is typically 20 to 30% too narrow, by our tests."], "caution": "Some of these results are doubtful; see the notes after them.", "values": {"host_band_gap_eV": 2.37, "stable_charges": [2, 1, 0], "transition_levels": [{"charges": "+2/+1", "above_valence_band_eV": 0.35, "below_conduction_band_eV": 2.02}, {"charges": "+1/0", "above_valence_band_eV": 0.46, "below_conduction_band_eV": 1.91}]}, "structure": {"cell": {"a": 4.013, "b": 12.119, "c": 5.743}, "sites": [["Cd", "4d", 0, 0.3368, 0], ["Zn", "2a", 0, 0, 0.0013], ["S", "2b", 0, 0.5, 0.7219], ["S", "4d", 0, 0.1578, 0.7689]], "relaxed_in": "r²SCAN", "starting_structure": "a calculated one from the Alexandria database"}, "ground_state": {"method": "r²SCAN", "program": "our DFT code", "energy_above_hull_meV_per_atom": 12, "magnetic_order": "none"}, "notes_on_the_results": {"notes": ["VASP then ran HSE06 on three of the defect's structures and on the perfect cell, with the atoms held. Those are the states that were stable in r²SCAN or might become so, and the hybrid hasn't tested any other charge. The valence-band top is the perfect cell's highest level, moved by r²SCAN's step from its k-point to the true top, and the gap of 2.4 eV is HSE06's by our DFT code.", "As the Fermi level rises through the gap, the defect's charge goes from +2 to +1, then 0. (+2/+1) lies 0.35 eV above the valence-band top and 2.02 eV below the conduction-band bottom. (+1/0) lies 0.46 eV above the valence-band top and 1.91 eV below the conduction-band bottom. No negative state was found to be stable in the gap.", "Counting from the valence-band top, the study from r²SCAN's energies, in the same gap, has (+2/+1) at 0.19 eV; (+1/0) at 0.48 eV.", "At a charge of 0, it has 1 S at 2.11 Å and 1 Zn at 2.28 Å, and one S atom has moved 1.1 Å away from it. At a charge of +1, with one unpaired electron and 73% of the atoms' spin on two S, it has 1 S at 2.01 Å and 1 Zn at 2.35 Å, and one S atom has moved 0.9 Å away from it. At a charge of +2, it has 2 S at 2.09 Å and 1 Zn at 2.33 Å, and one Zn atom has moved 1.2 Å away from it.", "The charge +1 is stable by only 0.06 eV, which is within this method's error, so it may not be stable at all."], "on_the_method": {"known_error": "This sort of defect wasn't checked systematically, but donors' levels deeper than 0.1 eV were 0.3 eV from measured ones on average, and anion vacancies' 0.5 eV."}}, "run_times": {"this_property": ["Our DFT code, r²SCAN single point (6 atoms, 64 k-points): 4 s on 4 vCPUs (Intel Xeon 6975P-C).", "Our DFT code, HSE06 single point (6 atoms, 72 k-points): 13 s on 16 vCPUs (AMD EPYC).", "Our DFT code, r²SCAN single point with band energies (6 atoms, 135 k-points, bands at 4 k-points): 7 s on 4 vCPUs (Intel Xeon 6975P-C).", "Our DFT code, r²SCAN DFPT Γ-point phonons, permittivity and Born charges with their ground state (6 atoms, 120 k-points, 540-point k-mesh for the density and further k-points of its own for the field's response): 2.2 min on 4 vCPUs (Intel Xeon 6975P-C).", "pydefect, finite-size charge corrections, 29 runs: 1 to 3 s each on 4 vCPUs, summing to 62 s.", "Its runs, timed or not, include those on the perfect crystal, and the semilocal search for the defect's structures."]}}